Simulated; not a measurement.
{"formula": "Cs2Zn(SO4)2·6H2O", "space_group": "P2_1/c", "property": "relaxed structure and formation energy", "method": {"name": "r²SCAN", "program": "dft", "known_error": "On oxides and halides in our tests, it missed measured formation enthalpies by 0.07 eV per atom and volumes by 1% on average. Its competing phases and elements may have used any of our builds. Put on one zero, their energies agreed within 0.13 meV per atom in nine of ten, but about one magnetic run in fifty ended in another state."}, "notes": ["The hull is built from a list of measured and predicted phases of these elements, in the same method. Most of those were relaxed by a learned potential and then loosely by DFT, which in a few left the potential's cell as it was.", "The formation energy leaves out zero-point energy, which matters with so much hydrogen.", "A label such as H1 counts that element's sites, in the structure's order.", "The formation energy is relative to bcc Cs, hcp Zn, H₂ molecules, orthorhombic S₈ and O₂ molecules.", "Our list of phases has no other structure of this formula, so none was compared.", "The gap in r²SCAN is typically 20 to 30% too narrow, by our tests."], "structure": {"cell": {"a": 6.37, "b": 12.784, "c": 9.281, "beta": 106.84}, "sites": [["Cs", "4e", 0.355, 0.1449, 0.6291], ["Zn", "2a", 0, 0, 0], ["H", "4e", 0.0163, 0.6826, 0.6529], ["H", "4e", 0.0741, 0.5962, 0.7773], ["H", "4e", 0.0875, 0.1294, 0.2354], ["H", "4e", 0.3176, 0.0991, 0.2092], ["H", "4e", 0.3083, 0.6392, 0.5235], ["H", "4e", 0.3329, 0.5603, 0.4026], ["S", "4e", 0.2588, 0.6455, 0.1047], ["O", "4e", 0.0105, 0.1089, 0.8278], ["O", "4e", 0.0579, 0.6817, 0.1413], ["O", "4e", 0.1615, 0.1127, 0.1593], ["O", "4e", 0.1995, 0.5788, 0.9689], ["O", "4e", 0.294, 0.5644, 0.4972], ["O", "4e", 0.3865, 0.7373, 0.0811], ["O", "4e", 0.3972, 0.5833, 0.2331]], "relaxed_in": "r²SCAN", "before_relaxation": {"source": "a measured one from the Crystallography Open Database", "space_group": "P2_1/c", "cell": {"a": 6.369, "b": 12.817, "c": 9.314, "beta": 106.94}, "sites": [["Cs", "4e", 0.3559, 0.1446, 0.6279], ["Zn", "2a", 0, 0, 0], ["H", "4e", 0.009, 0.672, 0.656], ["H", "4e", 0.044, 0.598, 0.746], ["H", "4e", 0.097, 0.124, 0.227], ["H", "4e", 0.261, 0.101, 0.192], ["H", "4e", 0.298, 0.625, 0.519], ["H", "4e", 0.325, 0.56, 0.419], ["S", "4e", 0.2585, 0.6463, 0.1038], ["O", "4e", 0.0125, 0.1083, 0.8298], ["O", "4e", 0.0591, 0.6826, 0.1395], ["O", "4e", 0.1606, 0.1106, 0.1607], ["O", "4e", 0.1993, 0.5816, 0.9681], ["O", "4e", 0.2944, 0.5644, 0.4973], ["O", "4e", 0.3874, 0.7369, 0.0825], ["O", "4e", 0.3944, 0.5832, 0.2299]]}}, "values": {"formation_energy_eV_per_atom": -1.393, "energy_above_hull_meV_per_atom": 0, "cohesive_energy_eV_per_atom": 3.86, "band_gap_eV": 5.56, "gap_is_direct": true, "least_direct_gap_eV": 5.56, "density_g_per_cm3": 2.9, "volume_Å3_per_atom": 11.67, "magnetic_order": "none", "dimensions_of_bonding": 3, "is_polar": false, "nearest_neighbours_Å": {"H–O": 0.98, "S–O": 1.48, "Zn–O": 2.05, "Cs–O": 3.06}, "neighbours": {"Cs": "10 O at 3.06 to 3.69 Å [1 more O at 3.88 Å]", "Zn": "6 O (2 at 2.05, 2 at 2.11 and 2 at 2.14 Å) [ZnO₆ octahedron]", "H1, H3, H4 and H6": "1 O at 0.98 Å, facing 1 O at 1.75 to 1.80 Å (O–H···O 167 to 172°)", "H2 and H5": "1 O at 0.98 Å, facing 1 O at 1.69 to 1.74 Å (O–H···O 169 to 174°)", "S": "4 O (2 at 1.48 and 2 at 1.49 Å)", "O1 and O3": "2 H at 0.98 Å (105 to 109° apart), 1 Zn at 2.11 to 2.14 Å and 1 Cs at 3.28 to 3.38 Å", "O2 and O7": "1 S at 1.49 Å and 1 Cs at 3.06 to 3.10 Å", "O4": "1 S at 1.48 Å and 3 Cs (1 at 3.24, 1 at 3.33 and 1 at 3.49 Å)", "O5": "2 H at 0.98 Å (104° apart), 1 Zn at 2.05 Å and 1 Cs at 3.69 Å", "O6": "1 S at 1.48 Å and 2 Cs at 3.11 and 3.13 Å"}, "shortest_distances_of_other_pairs_Å": {"Cs–S": 3.72}, "lowest_mixture_of_other_formulas": [{"formula": "H2O", "space_group": "Cmc2_1", "share_of_atoms": 0.484, "formation_energy_eV_per_atom": -1.045, "structure_is_from": "the Materials Project"}, {"formula": "ZnSO4·H2O", "space_group": "C2/c", "share_of_atoms": 0.29, "formation_energy_eV_per_atom": -1.427, "structure_is_from": "the Materials Project"}, {"formula": "Cs2SO4", "space_group": "Pnma", "share_of_atoms": 0.226, "formation_energy_eV_per_atom": -2.043, "structure_is_from": "the Materials Project"}], "energy_above_that_mixture_meV_per_atom": -12}, "measured": ["Measured at an unlisted temperature: a = 6.369 Å, b = 12.817 Å, c = 9.314 Å and β = 106.94° (Euler et al., Zeitschrift für Kristallographie - New Crystal Structures 218, 409, 2003; COD 8100511). The relaxed volume is 0.5% smaller. In the measured cell, the relaxed fractional coordinates put every atom but H within 0.04 Å of its measured place, and every H within 0.35 Å. A measured place of H is often rough, above all where it was found with X-rays, which hardly see H and put it too near the atom that it is bonded to.", "Measured: density 2.8753 g/cm³ (293 K)."], "notes_on_the_results": {"notes": ["DFT reaches this structure both by itself and after a learned potential has taken the relaxation's first steps. No distortion of lower symmetry was looked for, except any that an order of spins or orbitals brings, so the crystal may be unstable against one.", "The relaxed crystal is itself among the listed phases, one from the Materials Project, and the Materials Project or the COD lists a sample in its space group.", "No moments survive from a start with parallel spins.", "The band gap is direct, at Γ. The valence bands are as high at a point near k = (0.34, 0, −0.39), to within 0.01 eV. Here k is in the reciprocal axes of the conventional cell."]}, "run_times": {"relaxation_and_ground_state": ["The learned potential PET-MAD, first guess at the structure, which DFT may not use (62 atoms): 20 s on 4 vCPUs (AMD EPYC).", "r²SCAN single point, 3 runs (62 atoms): from 14 s (12 k-points, spin-polarised) to 20 s (63 k-points) on 16 vCPUs (AMD EPYC), summing to 52 s.", "r²SCAN relaxation, 2 runs (62 atoms, 12 k-points): 15 s (5 steps) and 17 s (7 steps) on 16 vCPUs (AMD EPYC).", "r²SCAN single point with band energies, 2 runs (62 atoms, 12 k-points): 17 s (bands at 21 k-points) and 32 s (bands at 69 k-points) on 16 vCPUs (AMD EPYC).", "Together these used 37 vCPU-minutes."]}}